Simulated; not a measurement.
{"formula": "K2NaCrCl6", "space_group": "Fm-3m", "property": "altermagnetism and spin splitting", "method": {"name": "r²SCAN+U+rVV10 (U = 1 eV on Cr)", "program": "dft", "known_error": "Its classing of a given order agreed with a second analysis for all 137 antiferromagnets in our tests, so it is as sure as the calculated order and structure."}, "notes": ["The remaining notes are on the crystal's structure and ground state.", "In our tests on five chlorides and bromides, the gap in r²SCAN with a U was up to 1.5 eV too narrow.", "r²SCAN+U+rVV10 can choose the wrong magnetic order, or give one to a crystal that really has none."], "values": {"is_altermagnet": false, "largest_spin_moment_within_a_sphere_μB": 2.72}, "structure": {"cell": {"a": 9.971}, "sites": [["K", "8c", 0.25, 0.25, 0.25], ["Na", "4a", 0, 0, 0], ["Cr", "4b", 0.5, 0.5, 0.5], ["Cl", "24e", 0.265, 0, 0]], "relaxed_in": "r²SCAN+U+rVV10 (U = 1 eV on Cr)", "starting_structure": "a calculated one from the Materials Project"}, "ground_state": {"method": "r²SCAN+U+rVV10", "program": "dft", "energy_above_hull_meV_per_atom": 16, "magnetic_order": "antiferromagnetic"}, "notes_on_the_results": {"notes": ["In the calculated order, spins are opposed in 2/3 of the Cr–Cr pairs at 7.05 Å and in none at 9.97 Å. The real crystal's pattern can be another.", "It isn't an altermagnet, since a translation takes one spin's atoms to the other's, which makes the two spins' bands the same at every k-point. None of the orders that were searched is one.", "The remaining notes are on the crystal's structure and ground state.", "The spins lie 7.1 Å or more apart and hardly couple, so they would be paramagnetic at all but the lowest temperatures."]}}